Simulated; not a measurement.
{"formula": "Cs2CeO3", "space_group": "Cmc2_1", "property": "elastic stiffness", "method": {"name": "r²SCAN, from the stresses under strains of about 1% with the atoms relaxed, at 0 K", "program": "dft", "known_error": "In our tests of r²SCAN on semiconductors and insulators without moments, the bulk modulus was typically 6% from the measured one (167 crystals), and the shear modulus 4%, mostly too high (57)."}, "notes": ["The constants are the independent ones, in Voigt's notation, with x along a and y in the plane of a and b.", "The first three moduli are a polycrystal's, as Hill's means of Reuss's and Voigt's bounds, and they give the sound speeds and the Debye temperature. The hydrostatic bulk modulus is a single crystal's, in the limit of zero pressure. The minimum conductivity is Cahill's estimate of what vibrations alone would carry in the same solid fully disordered, at high temperature, and isn't the crystal's.", "An elastically stable crystal can still have unstable vibrations.", "The remaining notes are on the crystal's structure and ground state.", "The gap in r²SCAN is typically 20 to 30% too narrow, by our tests."], "caution": "The crystal's structure or ground state is in some doubt; see the notes after the results.", "structure": {"cell": {"a": 11.564, "b": 7.685, "c": 6.499}, "sites": [["Cs", "8b", 0.1652, 0.1423, 0], ["Ce", "4a", 0, 0.408, 0.471], ["O", "4a", 0, 0.1473, 0.4188], ["O", "8b", 0.1205, 0.486, 0.7294]], "relaxed_in": "r²SCAN", "starting_structure": "a calculated one from the Materials Project"}, "values": {"bulk_modulus_GPa": 37.1, "shear_modulus_GPa": 13.9, "young_modulus_GPa": 37.0, "poisson_ratio": 0.33, "elastically_stable": true, "elastic_constants_GPa": {"C11": 61.0, "C12": 28.6, "C13": 13.2, "C22": 50.8, "C23": 27.5, "C33": 85.9, "C44": 19.8, "C55": 6.6, "C66": 9.9}, "density_g_per_cm3": 5.22, "hydrostatic_bulk_modulus_GPa": 36.8, "bulk_modulus_bounds_GPa": [36.8, 37.4], "shear_modulus_bounds_GPa": [11.9, 15.8], "universal_anisotropy_index": 1.7, "bulk_over_shear_modulus": 2.67, "young_moduli_along_x_y_z_GPa": [44.8, 31.9, 70.9], "linear_compressibilities_along_x_y_z_per_TPa": [10.1, 10.3, 6.78], "longitudinal_sound_speed_km_per_s": 3.26, "transverse_sound_speed_km_per_s": 1.63, "mean_sound_speed_km_per_s": 1.83, "debye_temperature_K": 189, "minimum_lattice_thermal_conductivity_W_per_m_K": 0.44}, "ground_state": {"method": "r²SCAN", "program": "dft", "energy_above_hull_meV_per_atom": 0, "magnetic_order": "none"}, "notes_on_the_results": {"notes": ["The remaining notes are on the crystal's structure and ground state.", "Learned potentials relaxed some other structures of this formula and put them higher, and DFT didn't calculate them, so one may still be lower."]}, "run_times": {"this_property": ["r²SCAN relaxation in a fixed cell for the elastic constants, 5 runs (12 atoms, 72 k-points): from 71 s to 4.0 min (both of those: 6 steps) on 4 vCPUs, summing to 11 min.", "r²SCAN relaxation in a fixed cell for the elastic constants, 2 runs (12 atoms, 72 k-points): 43 s (7 steps) and 55 s (6 steps) on 16 vCPUs (Intel Xeon).", "Together these used 70 vCPU-minutes."]}}